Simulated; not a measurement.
{"formula": "V3Ir2Pt", "space_group": "Imma", "property": "Mössbauer parameters", "of": {"nucleus": "193Ir"}, "method": {"name": "r²SCAN", "program": "dft", "known_error": "These runs use the DFT code's usual PAW data, as the ground state did."}, "notes": ["The hyperfine field rests on the calculated magnetic order, leaves out its orbital and dipolar parts, which can be as large, and isn't given as a value. It has hardly been tested at this nucleus, and may be several times off.", "Spin–orbit coupling is left out, which can move the gradients at and beside Ir and Pt. In our tests it moved some heavy elements' by next to nothing, and Bi's in Bi₂Se₃ by over half.", "The gradients are those of the magnetic state, whose order, uneven filling of the orbitals or slight distortion can give a site a gradient or an asymmetry that the structure's symmetry forbids.", "A range runs over a site's atoms, which the magnetic state makes differ.", "The remaining notes are on the crystal's structure and ground state.", "r²SCAN can give a metal moments that are too large, or that the real one lacks, and can choose the wrong order."], "values": {"sites": {"Ir1": {"isomer_shift_mm_per_s": {"from": 1.36, "to": 1.38}, "quadrupole_splitting_mm_per_s": {"from": 1.16, "to": 1.31}, "Vzz_1e21_V_per_m2": {"from": 7.47, "to": 8.5}, "asymmetry": {"from": 0.04, "to": 0.21}, "Vzz_axis": "along b", "contact_hyperfine_field_T": null}, "Ir2": {"isomer_shift_mm_per_s": 1.23, "quadrupole_splitting_mm_per_s": {"from": 0.83, "to": 0.92}, "Vzz_1e21_V_per_m2": {"from": 5.38, "to": 5.99}, "asymmetry": {"from": 0.0, "to": 0.02}, "Vzz_axis": "along b", "contact_hyperfine_field_T": null}}, "mean_isomer_shift_mm_per_s": 1.3}, "structure": {"cell": {"a": 3.866, "b": 7.42, "c": 11.578}, "sites": [["V", "4a", 0, 0, 0], ["V", "8h", 0, 0.0081, 0.3355], ["Ir", "4e", 0, 0.25, 0.1652], ["Ir", "4e", 0, 0.25, 0.5029], ["Pt", "4e", 0, 0.25, 0.832]], "relaxed_in": "r²SCAN", "starting_structure": "a calculated one from the Alexandria database"}, "ground_state": {"method": "r²SCAN", "program": "dft", "energy_above_hull_meV_per_atom": 32, "magnetic_order": "ferrimagnetic", "kind_of_order_is_decided_in_this_method": false}, "notes_on_the_results": {"notes": ["The parameters are for atoms at rest. Velocities are for the γ ray of 73 keV. The splitting has the sign of eQVzz, for the ground level's tabulated quadrupole moment Q of +751 mb (Stone, IAEA, INDC(NDS)-0833, 2021). A site's number counts its element's sites in the structure's order.", "At Ir1 the calculation gives a contact hyperfine field of −10.7 to +6.2 T, counted as positive along the crystal's net spin moment.", "At Ir2 the calculation gives a contact hyperfine field of −10.2 to −7.8 T, counted as positive along the crystal's net spin moment.", "By Löwdin's projections in the DFT code, Ir1's d orbitals hold 7.94 electrons, and dxy + dx²−y² − (dxz + dyz)/2 − dz² is −0.01, with z along the axis of Vzz; Ir2's d orbitals hold 7.96 electrons, and dxy + dx²−y² − (dxz + dyz)/2 − dz² is −0.03, with z along the axis of Vzz. These counts move charge from anions to cations, so they compare only between sites with like neighbours, and to about 0.03 electron. A positive imbalance makes Vzz more positive, but uneven p orbitals, which aren't counted, often outweigh it.", "The isomer shift is against Ir metal, from the density at the nucleus by a straight line that is fitted to the measured shifts of 7 sites. So few sites make the known error itself unsure, and five of them are complex ions, which we calculated in salts of our own choice."]}, "run_times": {"this_property": ["r²SCAN single point with electric field gradients (12 atoms, 1,152 k-points, spin-polarised): 4.1 min on 16 vCPUs (Intel Xeon).", "r²SCAN single point with electric field gradients on a coarser k-mesh as a check (12 atoms, 540 k-points, spin-polarised): 7.1 min on 4 vCPUs (Intel Xeon).", "r²SCAN single point (12 atoms, 540 k-points, spin-polarised): 2.1 min on 16 vCPUs (AMD EPYC).", "Together these used 2.1 vCPU-hours."]}}